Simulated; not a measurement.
{"formula": "K2AgNiBr6", "space_group": "I4/m", "property": "orbital make-up of the electronic states", "method": {"name": "r²SCAN+U+rVV10 (U = 2.4 eV on Ni), with Löwdin's projections of the states", "program": "our DFT code", "known_error": "In our tests on eleven compounds of Cr to Ni, VASP's U, which acts on other orbitals than our DFT code's, gave the d states 1 to 9 points more of the valence edge, in one made the lowest empty state another band's, and moved the d states' centre up by up to 0.4 eV and the anion's p down by up to 0.6 in the five where those were compared, while another choice of orbitals often changes a share by 10 to 60% of itself."}, "notes": ["Our DFT code projects the states on free atoms' orbitals, made orthogonal by Löwdin's method, and our own script averages over energy, so counts and shares are approximate.", "A shell's centre is the mean energy of the middle 80% of its filled states, over all its element's atoms, and its marks are the means around their 10% and 90% points. Its count includes its share of the bonds, so a formally empty shell has one too.", "Energies are from the Fermi level, and states are counted down to −12 eV, or −17 for K 3p and Br 4p. A shell may have gaps between its marks, so its centre is a mean and needn't be a level. Weight in a distant band can pull a mark far out, and the centre too.", "The U lowers the filled states of the shell that it acts on and raises the empty ones, so these figures depend on its size.", "Densities of states are of both spins, and are converged to about 5%, except beside narrow peaks and in dips. Those at the Fermi level are averaged over about 0.1 eV, so beside a steep edge they take in its tail.", "The empty d shell of K isn't projected on, though those of Ca, Sr and Ba are. So the other atoms' figures take in part of that weight, and can read up to about a fifth higher than they would beside one of those three.", "The rest of the states lies in shells that aren't named, such as most elements' outer s, or in no orbital, as between the atoms. Most metals' empty p shells aren't projected on, so their neighbours' counts and shares take in part of that weight.", "These states are calculated without spin–orbit coupling, which would split Br 4p.", "The remaining notes are on the crystal's structure and ground state.", "r²SCAN+U+rVV10 can choose the wrong magnetic order, or give one to a crystal that really has none.", "With a U, an order of the d orbitals can distort a crystal far more than it really does."], "caution": "The crystal's structure or ground state is in some doubt; see the notes after the results.", "structure": {"cell": {"a": 7.107, "c": 11.008}, "sites": [["K", "4d", 0, 0.5, 0.25], ["Ag", "2a", 0, 0, 0], ["Ni", "2b", 0, 0, 0.5], ["Br", "4e", 0, 0, 0.2719], ["Br", "8h", 0.1938, 0.3132, 0]], "relaxed_in": "r²SCAN+U+rVV10 (U = 2.4 eV on Ni)", "starting_structure": "a calculated one from the Open Quantum Materials Database"}, "values": {"filled_shells": {"K 3p": {"electrons_per_atom": 6.0, "centre_eV": -12.59, "lower_mark_eV": -12.6, "upper_mark_eV": -12.5}, "Ag 4d": {"electrons_per_atom": 9.7, "centre_eV": -3.53, "lower_mark_eV": -4.7, "upper_mark_eV": -1.6}, "Ni 3d": {"electrons_per_atom": 8.4, "centre_eV": -3.81, "lower_mark_eV": -5.5, "upper_mark_eV": -1.8}, "Br 4p": {"electrons_per_atom": 5.6, "centre_eV": -2.01, "lower_mark_eV": -4.3, "upper_mark_eV": -0.8}}, "states_at_the_fermi_level_per_eV_per_atom": 0.095, "mean_states_per_eV_per_atom_in_ranges_from_the_fermi_level": {"−1.5 to 0 eV": 0.98, "−0.3 to 0 eV": 0.055, "0 to 0.3 eV": 0.21, "0 to 1.5 eV": 0.066}, "shares_at_the_fermi_level_percent": {"Br 4p": 72, "Ag 4d": 22, "Ni 3d": 3, "the rest": 3}, "states_at_the_fermi_level_per_eV_per_atom_of_its_element": {"Ag 4d": 0.21, "Ni 3d": 0.029, "Br 4p": 0.11}}, "ground_state": {"method": "r²SCAN+U+rVV10", "program": "our DFT code", "energy_above_hull_meV_per_atom": 42, "magnetic_order": "ferromagnetic", "kind_of_order_is_decided_in_this_method": false}, "notes_on_the_results": {"notes": ["Within 1.5 eV of the Fermi level the density of states, per eV and atom and averaged over about 0.1 eV, is highest (2.09) at −1.00 eV. It stays above half of that from −2.33 to −0.68 eV, which reaches beyond those 1.5 eV. Unaveraged, it is under 0.002, as in a gap or a very light band, from about +0.71 to +1.61 eV.", "The remaining notes are on the crystal's structure and ground state.", "The crystal's relaxation began in space group R-3 with 10 atoms in the primitive cell, and didn't keep that symmetry, though it ended within 0.03 Å of some that it had lacked.", "The magnetic order is undecided, since the lowest states are too close to rank with confidence.", "The electrons with a U may settle in several states, and this is the lowest that a search found in this cell.", "The crystal comes out as a metal with its U, which suits insulators: a U favours moments, and an order of charges or orbitals that would open a gap can be missed."]}, "run_times": {"this_property": ["Our DFT code, r²SCAN+U+rVV10 single point with density of states (20 atoms, 100 k-points, 600-point k-mesh for the density of states, spin-polarised): 9.2 min on 16 vCPUs (Intel Xeon)."]}}